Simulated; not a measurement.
{"series": "A free film of HfO2 with faces that come from the fluorite cube's {110}, 8 layers of cations thick, at its crystal's own lattice, with 3 × (NH3 taken up) on each face of the cell", "what_changes": "the phase and its face", "about": "These values are gathered from the members' own records, and the series may have further members that aren't given here. A pair of members is compared in the methods that have both. The methods disagree on it if two put it in opposite orders, each by more than any stated margin, and it's otherwise too close to tell if one is within that margin. Signs are counted likewise. A percentage is null where the mean size is within the margin. Agreement between methods doesn't show that they're right.", "quantities": [{"quantity": "the mean surface energy of its two faces, against free NH3 at 0 K, in J/m²", "methods_and_checks": ["Single points, in VASP unless another code is named, on r²SCAN+rVV10 structures that the learned potential PET-MAD searched, at 0 K with static nuclei. One-shot HSE06 is HSE06's energy and levels on r²SCAN+rVV10's orbitals, without self-consistency. r²SCAN+rVV10's adsorption energies of water, with no vibrations, against 10 heats measured on oxides' powders: 39% off on average (our mark is 25%), and 10 are too large in size; the changes between them are 59% off (mark 50%), and 26 of 33 go the right way. This missed our marks. r²SCAN+rVV10's adsorption energies of water and ammonia, with no vibrations, against 6 from thermal desorption off single faces of TiO2 and MgO: 24% off on average (our mark is 25%), and 5 are too large in size; the changes between them are 40% off (mark 50%), and 6 of 6 go the right way. This met our marks. r²SCAN+rVV10's surface energies with water, against 7 measured on powders: 62% off on average (our mark is 25%), and 0 are too large in size; the changes between them are 92% off (mark 50%), and 13 of 17 go the right way. This missed our marks. A search with twice the effort, from another seed, found a lower form, by over 0.02 J/m², in 3 of 34 films with an ending or moved ions that keep their phase. The largest gain was 0.09 J/m², or 8% of their mean surface energy. The records give the forms so found, but a film with no such start may have missed as much."], "members": [{"member": "monoclinic (P2₁/c), (-101)", "note": "Some of its molecules are on no cation, and its levels depend on how those are turned, so they aren't compared.", "r²SCAN+rVV10": 0.333, "r²SCAN": 0.282, "PBEsol": 0.184, "LDA": 0.008, "one-shot HSE06": 0.296}, {"member": "monoclinic (P2₁/c), (011)", "r²SCAN+rVV10": 0.341, "r²SCAN": 0.336, "PBEsol": 0.244, "LDA": -0.02, "one-shot HSE06": 0.423}, {"member": "monoclinic (P2₁/c), (110)", "note": "Some of its molecules are on no cation, and its levels depend on how those are turned, so they aren't compared.", "r²SCAN+rVV10": 0.353, "r²SCAN": 0.317, "PBEsol": 0.211, "LDA": 0.012, "one-shot HSE06": 0.344}, {"member": "polar orthorhombic (Pca2₁), (011)", "note": "A film that we count as having left this phase is 0.01 J/m² lower in r²SCAN+rVV10. Its faces have over 11 μC/cm² of uncancelled charge. The bare film that its change counts from is only metastable, 0.36 J/m² over one that has left the phase, in r²SCAN+rVV10. Some of its molecules are on no cation, and its levels depend on how those are turned, so they aren't compared."}, {"member": "polar orthorhombic (Pca2₁), (101)", "note": "A film that we count as having left this phase is 0.25 J/m² lower in r²SCAN+rVV10. Its faces have over 11 μC/cm² of uncancelled charge. Any faces with which it leaves its phase are passed over, so its faces needn't be those that it has at other thicknesses. The bare film that its change counts from is only metastable, 0.27 J/m² over one that has left the phase, in r²SCAN+rVV10. Some of its molecules are on no cation, and its levels depend on how those are turned, so they aren't compared."}, {"member": "polar orthorhombic (Pca2₁), (110)", "note": "Some of its molecules are on no cation, and its levels depend on how those are turned, so they aren't compared.", "r²SCAN+rVV10": 0.337, "r²SCAN": 0.298, "PBEsol": 0.197, "LDA": -0.029, "one-shot HSE06": 0.331}, {"member": "tetragonal (P4₂/nmc), (100)", "note": "Some of its molecules are on no cation, and its levels depend on how those are turned, so they aren't compared.", "r²SCAN+rVV10": 0.353, "r²SCAN": 0.298, "PBEsol": 0.21, "LDA": 0.011, "one-shot HSE06": 0.34}, {"member": "tetragonal (P4₂/nmc), (112)", "note": "It has left its phase, as it was cut, and its middle fits the polar orthorhombic (Pca2₁) crystal. The bare film that its change counts from is only metastable, 0.30 J/m² over one that has left the phase, in r²SCAN+rVV10. Some of its molecules are on no cation, and its levels depend on how those are turned, so they aren't compared."}], "agreement": {"margin": 0.02, "all methods": {"on_each_member's_sign": {"agree": 0, "disagree": 1, "too_close_to_tell": 4}, "on_each_pair's_order": {"agree": 0, "disagree": 4, "too_close_to_tell": 6}}, "r²SCAN against r²SCAN+rVV10": {"on_each_member's_sign": {"agree": 5, "disagree": 0}, "on_each_pair's_order": {"agree": 0, "disagree": 0, "too_close_to_tell": 10}, "mean_difference": -0.0372, "mean_absolute_difference_as_percent_of_the_mean_size": 10.8, "mean_absolute_difference_in_changes_between_members_as_percent_of_their_mean_size": null}, "PBEsol against r²SCAN+rVV10": {"on_each_member's_sign": {"agree": 5, "disagree": 0}, "on_each_pair's_order": {"agree": 0, "disagree": 0, "too_close_to_tell": 10}, "mean_difference": -0.134, "mean_absolute_difference_as_percent_of_the_mean_size": 39.1, "mean_absolute_difference_in_changes_between_members_as_percent_of_their_mean_size": null}, "LDA against r²SCAN+rVV10": {"on_each_member's_sign": {"agree": 0, "disagree": 1, "too_close_to_tell": 4}, "on_each_pair's_order": {"agree": 0, "disagree": 0, "too_close_to_tell": 10}, "mean_difference": -0.347, "mean_absolute_difference_as_percent_of_the_mean_size": 101.0, "mean_absolute_difference_in_changes_between_members_as_percent_of_their_mean_size": null}, "one-shot HSE06 against r²SCAN+rVV10": {"on_each_member's_sign": {"agree": 5, "disagree": 0}, "on_each_pair's_order": {"agree": 0, "disagree": 0, "too_close_to_tell": 10}, "mean_difference": 0.0034, "mean_absolute_difference_as_percent_of_the_mean_size": 8.6, "mean_absolute_difference_in_changes_between_members_as_percent_of_their_mean_size": null}}}, {"quantity": "the film's energy over the compound's usual crystal, against free NH3 at 0 K, in meV per cation", "methods_and_checks": ["Single points, in VASP unless another code is named, on r²SCAN+rVV10 structures that the learned potential PET-MAD searched, at 0 K with static nuclei. One-shot HSE06 is HSE06's energy and levels on r²SCAN+rVV10's orbitals, without self-consistency. r²SCAN+rVV10's adsorption energies of water, with no vibrations, against 10 heats measured on oxides' powders: 39% off on average (our mark is 25%), and 10 are too large in size; the changes between them are 59% off (mark 50%), and 26 of 33 go the right way. This missed our marks. r²SCAN+rVV10's adsorption energies of water and ammonia, with no vibrations, against 6 from thermal desorption off single faces of TiO2 and MgO: 24% off on average (our mark is 25%), and 5 are too large in size; the changes between them are 40% off (mark 50%), and 6 of 6 go the right way. This met our marks. r²SCAN+rVV10's surface energies with water, against 7 measured on powders: 62% off on average (our mark is 25%), and 0 are too large in size; the changes between them are 92% off (mark 50%), and 13 of 17 go the right way. This missed our marks. A search with twice the effort, from another seed, found a lower form, by over 0.02 J/m², in 3 of 34 films with an ending or moved ions that keep their phase. The largest gain was 0.09 J/m², or 8% of their mean surface energy. The records give the forms so found, but a film with no such start may have missed as much."], "members": [{"member": "monoclinic (P2₁/c), (-101)", "note": "Some of its molecules are on no cation, and its levels depend on how those are turned, so they aren't compared.", "r²SCAN+rVV10": 90.2, "r²SCAN": 76.3, "PBEsol": 49.7, "LDA": 2.2, "one-shot HSE06": 80.0}, {"member": "monoclinic (P2₁/c), (011)", "r²SCAN+rVV10": 99.3, "r²SCAN": 97.8, "PBEsol": 70.9, "LDA": -5.8, "one-shot HSE06": 122.9}, {"member": "monoclinic (P2₁/c), (110)", "note": "Some of its molecules are on no cation, and its levels depend on how those are turned, so they aren't compared.", "r²SCAN+rVV10": 104.4, "r²SCAN": 93.7, "PBEsol": 62.4, "LDA": 3.5, "one-shot HSE06": 101.7}, {"member": "polar orthorhombic (Pca2₁), (011)", "note": "A film that we count as having left this phase is 0.01 J/m² lower in r²SCAN+rVV10. Its faces have over 11 μC/cm² of uncancelled charge. The bare film that its change counts from is only metastable, 0.36 J/m² over one that has left the phase, in r²SCAN+rVV10. Some of its molecules are on no cation, and its levels depend on how those are turned, so they aren't compared.", "r²SCAN+rVV10": 219.4, "r²SCAN": 222.8, "PBEsol": 182.7, "LDA": 103.1, "one-shot HSE06": 242.0}, {"member": "polar orthorhombic (Pca2₁), (101)", "note": "A film that we count as having left this phase is 0.25 J/m² lower in r²SCAN+rVV10. Its faces have over 11 μC/cm² of uncancelled charge. Any faces with which it leaves its phase are passed over, so its faces needn't be those that it has at other thicknesses. The bare film that its change counts from is only metastable, 0.27 J/m² over one that has left the phase, in r²SCAN+rVV10. Some of its molecules are on no cation, and its levels depend on how those are turned, so they aren't compared.", "r²SCAN+rVV10": 261.5, "r²SCAN": 259.0, "PBEsol": 229.0, "LDA": 163.2, "one-shot HSE06": 272.5}, {"member": "polar orthorhombic (Pca2₁), (110)", "note": "Some of its molecules are on no cation, and its levels depend on how those are turned, so they aren't compared.", "r²SCAN+rVV10": 140.6, "r²SCAN": 146.6, "PBEsol": 116.0, "LDA": 40.3, "one-shot HSE06": 166.0}, {"member": "tetragonal (P4₂/nmc), (100)", "note": "Some of its molecules are on no cation, and its levels depend on how those are turned, so they aren't compared.", "r²SCAN+rVV10": 229.0, "r²SCAN": 233.1, "PBEsol": 195.2, "LDA": 117.8, "one-shot HSE06": 253.1}, {"member": "tetragonal (P4₂/nmc), (112)", "note": "It has left its phase, as it was cut, and its middle fits the polar orthorhombic (Pca2₁) crystal. The bare film that its change counts from is only metastable, 0.30 J/m² over one that has left the phase, in r²SCAN+rVV10. Some of its molecules are on no cation, and its levels depend on how those are turned, so they aren't compared.", "r²SCAN+rVV10": 140.6, "r²SCAN": 147.4, "PBEsol": 116.0, "LDA": 37.5, "one-shot HSE06": 166.8}], "agreement": {"margin": 3.0, "all methods": {"on_each_member's_sign": {"agree": 6, "disagree": 1, "too_close_to_tell": 1}, "on_each_pair's_order": {"agree": 24, "disagree": 2, "too_close_to_tell": 2}}, "r²SCAN against r²SCAN+rVV10": {"on_each_member's_sign": {"agree": 8, "disagree": 0}, "on_each_pair's_order": {"agree": 26, "disagree": 1, "too_close_to_tell": 1}, "mean_difference": -1.04, "mean_absolute_difference_as_percent_of_the_mean_size": 3.8, "mean_absolute_difference_in_changes_between_members_as_percent_of_their_mean_size": 11.5}, "PBEsol against r²SCAN+rVV10": {"on_each_member's_sign": {"agree": 8, "disagree": 0}, "on_each_pair's_order": {"agree": 26, "disagree": 1, "too_close_to_tell": 1}, "mean_difference": -32.9, "mean_absolute_difference_as_percent_of_the_mean_size": 20.5, "mean_absolute_difference_in_changes_between_members_as_percent_of_their_mean_size": 10.4}, "LDA against r²SCAN+rVV10": {"on_each_member's_sign": {"agree": 6, "disagree": 1, "too_close_to_tell": 1}, "on_each_pair's_order": {"agree": 25, "disagree": 1, "too_close_to_tell": 2}, "mean_difference": -103.0, "mean_absolute_difference_as_percent_of_the_mean_size": 64.1, "mean_absolute_difference_in_changes_between_members_as_percent_of_their_mean_size": 12.7}, "one-shot HSE06 against r²SCAN+rVV10": {"on_each_member's_sign": {"agree": 8, "disagree": 0}, "on_each_pair's_order": {"agree": 26, "disagree": 1, "too_close_to_tell": 1}, "mean_difference": 15.0, "mean_absolute_difference_as_percent_of_the_mean_size": 11.3, "mean_absolute_difference_in_changes_between_members_as_percent_of_their_mean_size": 19.9}}}, {"quantity": "the energy of the change from the bare film, against free NH3 at 0 K, in eV for each (NH3 taken up)", "methods_and_checks": ["Single points, in VASP unless another code is named, on r²SCAN+rVV10 structures that the learned potential PET-MAD searched, at 0 K with static nuclei. One-shot HSE06 is HSE06's energy and levels on r²SCAN+rVV10's orbitals, without self-consistency. r²SCAN+rVV10's adsorption energies of water, with no vibrations, against 10 heats measured on oxides' powders: 39% off on average (our mark is 25%), and 10 are too large in size; the changes between them are 59% off (mark 50%), and 26 of 33 go the right way. This missed our marks. r²SCAN+rVV10's adsorption energies of water and ammonia, with no vibrations, against 6 from thermal desorption off single faces of TiO2 and MgO: 24% off on average (our mark is 25%), and 5 are too large in size; the changes between them are 40% off (mark 50%), and 6 of 6 go the right way. This met our marks. r²SCAN+rVV10's surface energies with water, against 7 measured on powders: 62% off on average (our mark is 25%), and 0 are too large in size; the changes between them are 92% off (mark 50%), and 13 of 17 go the right way. This missed our marks. A search with twice the effort, from another seed, found a lower form, by over 0.02 J/m², in 3 of 34 films with an ending or moved ions that keep their phase. The largest gain was 0.09 J/m², or 8% of their mean surface energy. The records give the forms so found, but a film with no such start may have missed as much."], "members": [{"member": "monoclinic (P2₁/c), (-101)", "note": "Some of its molecules are on no cation, and its levels depend on how those are turned, so they aren't compared.", "r²SCAN+rVV10": -1.095, "r²SCAN": -0.963, "PBEsol": -0.947, "LDA": -1.231, "one-shot HSE06": -0.849}, {"member": "monoclinic (P2₁/c), (011)", "r²SCAN+rVV10": -1.274, "r²SCAN": -1.098, "PBEsol": -1.078, "LDA": -1.436, "one-shot HSE06": -0.924}, {"member": "monoclinic (P2₁/c), (110)", "note": "Some of its molecules are on no cation, and its levels depend on how those are turned, so they aren't compared.", "r²SCAN+rVV10": -1.219, "r²SCAN": -1.06, "PBEsol": -1.039, "LDA": -1.345, "one-shot HSE06": -0.923}, {"member": "polar orthorhombic (Pca2₁), (011)", "note": "A film that we count as having left this phase is 0.01 J/m² lower in r²SCAN+rVV10. Its faces have over 11 μC/cm² of uncancelled charge. The bare film that its change counts from is only metastable, 0.36 J/m² over one that has left the phase, in r²SCAN+rVV10. Some of its molecules are on no cation, and its levels depend on how those are turned, so they aren't compared.", "r²SCAN+rVV10": -1.2, "r²SCAN": -1.029, "PBEsol": -1.027, "LDA": -1.384, "one-shot HSE06": -0.884}, {"member": "polar orthorhombic (Pca2₁), (101)", "note": "A film that we count as having left this phase is 0.25 J/m² lower in r²SCAN+rVV10. Its faces have over 11 μC/cm² of uncancelled charge. Any faces with which it leaves its phase are passed over, so its faces needn't be those that it has at other thicknesses. The bare film that its change counts from is only metastable, 0.27 J/m² over one that has left the phase, in r²SCAN+rVV10. Some of its molecules are on no cation, and its levels depend on how those are turned, so they aren't compared.", "r²SCAN+rVV10": -1.217, "r²SCAN": -1.063, "PBEsol": -1.041, "LDA": -1.365, "one-shot HSE06": -0.927}, {"member": "polar orthorhombic (Pca2₁), (110)", "note": "Some of its molecules are on no cation, and its levels depend on how those are turned, so they aren't compared.", "r²SCAN+rVV10": -1.318, "r²SCAN": -1.157, "PBEsol": -1.128, "LDA": -1.444, "one-shot HSE06": -1.018}, {"member": "tetragonal (P4₂/nmc), (112)", "note": "It has left its phase, as it was cut, and its middle fits the polar orthorhombic (Pca2₁) crystal. The bare film that its change counts from is only metastable, 0.30 J/m² over one that has left the phase, in r²SCAN+rVV10. Some of its molecules are on no cation, and its levels depend on how those are turned, so they aren't compared.", "r²SCAN+rVV10": -1.545, "r²SCAN": -1.388, "PBEsol": -1.339, "LDA": -1.652, "one-shot HSE06": -1.251}], "agreement": {"margin": 0.03, "all methods": {"on_each_member's_sign": {"agree": 7, "disagree": 0}, "on_each_pair's_order": {"agree": 15, "disagree": 1, "too_close_to_tell": 5}}, "r²SCAN against r²SCAN+rVV10": {"on_each_member's_sign": {"agree": 7, "disagree": 0}, "on_each_pair's_order": {"agree": 18, "disagree": 0, "too_close_to_tell": 3}, "mean_difference": 0.159, "mean_absolute_difference_as_percent_of_the_mean_size": 12.5, "mean_absolute_difference_in_changes_between_members_as_percent_of_their_mean_size": 10.3}, "PBEsol against r²SCAN+rVV10": {"on_each_member's_sign": {"agree": 7, "disagree": 0}, "on_each_pair's_order": {"agree": 18, "disagree": 0, "too_close_to_tell": 3}, "mean_difference": 0.181, "mean_absolute_difference_as_percent_of_the_mean_size": 14.3, "mean_absolute_difference_in_changes_between_members_as_percent_of_their_mean_size": 14.2}, "LDA against r²SCAN+rVV10": {"on_each_member's_sign": {"agree": 7, "disagree": 0}, "on_each_pair's_order": {"agree": 17, "disagree": 0, "too_close_to_tell": 4}, "mean_difference": -0.141, "mean_absolute_difference_as_percent_of_the_mean_size": 11.2, "mean_absolute_difference_in_changes_between_members_as_percent_of_their_mean_size": 19.8}, "one-shot HSE06 against r²SCAN+rVV10": {"on_each_member's_sign": {"agree": 7, "disagree": 0}, "on_each_pair's_order": {"agree": 16, "disagree": 0, "too_close_to_tell": 5}, "mean_difference": 0.299, "mean_absolute_difference_as_percent_of_the_mean_size": 23.6, "mean_absolute_difference_in_changes_between_members_as_percent_of_their_mean_size": 22.5}}}, {"quantity": "the mean surface stress, in N/m", "methods_and_checks": ["Single points, in VASP unless another code is named, on r²SCAN+rVV10 structures that the learned potential PET-MAD searched, at 0 K with static nuclei. One-shot HSE06 is HSE06's energy and levels on r²SCAN+rVV10's orbitals, without self-consistency. It hasn't been checked against measurements. A search with twice the effort, from another seed, found a lower form, by over 0.02 J/m², in 3 of 34 films with an ending or moved ions that keep their phase. The largest gain was 0.09 J/m², or 8% of their mean surface energy. The records give the forms so found, but a film with no such start may have missed as much."], "members": [{"member": "monoclinic (P2₁/c), (-101)", "note": "Some of its molecules are on no cation, and its levels depend on how those are turned, so they aren't compared.", "r²SCAN+rVV10": 1.59}, {"member": "monoclinic (P2₁/c), (011)", "r²SCAN+rVV10": -0.07}, {"member": "monoclinic (P2₁/c), (110)", "note": "Some of its molecules are on no cation, and its levels depend on how those are turned, so they aren't compared.", "r²SCAN+rVV10": -0.01}, {"member": "polar orthorhombic (Pca2₁), (011)", "note": "A film that we count as having left this phase is 0.01 J/m² lower in r²SCAN+rVV10. Its faces have over 11 μC/cm² of uncancelled charge. The bare film that its change counts from is only metastable, 0.36 J/m² over one that has left the phase, in r²SCAN+rVV10. Some of its molecules are on no cation, and its levels depend on how those are turned, so they aren't compared."}, {"member": "polar orthorhombic (Pca2₁), (101)", "note": "A film that we count as having left this phase is 0.25 J/m² lower in r²SCAN+rVV10. Its faces have over 11 μC/cm² of uncancelled charge. Any faces with which it leaves its phase are passed over, so its faces needn't be those that it has at other thicknesses. The bare film that its change counts from is only metastable, 0.27 J/m² over one that has left the phase, in r²SCAN+rVV10. Some of its molecules are on no cation, and its levels depend on how those are turned, so they aren't compared."}, {"member": "polar orthorhombic (Pca2₁), (110)", "note": "Some of its molecules are on no cation, and its levels depend on how those are turned, so they aren't compared.", "r²SCAN+rVV10": -0.83}, {"member": "tetragonal (P4₂/nmc), (100)", "note": "Some of its molecules are on no cation, and its levels depend on how those are turned, so they aren't compared.", "r²SCAN+rVV10": 1.14}, {"member": "tetragonal (P4₂/nmc), (112)", "note": "It has left its phase, as it was cut, and its middle fits the polar orthorhombic (Pca2₁) crystal. The bare film that its change counts from is only metastable, 0.30 J/m² over one that has left the phase, in r²SCAN+rVV10. Some of its molecules are on no cation, and its levels depend on how those are turned, so they aren't compared."}]}, {"quantity": "the polar shift in the film's middle, as a percentage of the crystal's", "methods_and_checks": ["Single points, in VASP unless another code is named, on r²SCAN+rVV10 structures that the learned potential PET-MAD searched, at 0 K with static nuclei. One-shot HSE06 is HSE06's energy and levels on r²SCAN+rVV10's orbitals, without self-consistency. It hasn't been checked against measurements. A search with twice the effort, from another seed, found a lower form, by over 0.02 J/m², in 3 of 34 films with an ending or moved ions that keep their phase. The largest gain was 0.09 J/m², or 8% of their mean surface energy. The records give the forms so found, but a film with no such start may have missed as much. With hydrogen on the faces, the levels depend on which of several nearly tied arrangements is lowest. In 33 of our first 94 watered films with several forms, those within 0.1 eV of each other differed by over 0.5 eV in the vacuum's step, and by up to 1.9 eV, or 30% of an ionisation energy."], "members": [{"member": "polar orthorhombic (Pca2₁), (011)", "note": "A film that we count as having left this phase is 0.01 J/m² lower in r²SCAN+rVV10. Its faces have over 11 μC/cm² of uncancelled charge. The bare film that its change counts from is only metastable, 0.36 J/m² over one that has left the phase, in r²SCAN+rVV10. Some of its molecules are on no cation, and its levels depend on how those are turned, so they aren't compared.", "r²SCAN+rVV10": 64.0}, {"member": "polar orthorhombic (Pca2₁), (101)", "note": "A film that we count as having left this phase is 0.25 J/m² lower in r²SCAN+rVV10. Its faces have over 11 μC/cm² of uncancelled charge. Any faces with which it leaves its phase are passed over, so its faces needn't be those that it has at other thicknesses. The bare film that its change counts from is only metastable, 0.27 J/m² over one that has left the phase, in r²SCAN+rVV10. Some of its molecules are on no cation, and its levels depend on how those are turned, so they aren't compared.", "r²SCAN+rVV10": 55.0}, {"member": "polar orthorhombic (Pca2₁), (110)", "note": "Some of its molecules are on no cation, and its levels depend on how those are turned, so they aren't compared.", "r²SCAN+rVV10": 97.0}]}]}